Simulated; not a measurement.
{"formula": "Mg2Pt2In", "space_group": "P4/mbm", "property": "optical response and colour of a metal", "method": {"name": "r²SCAN", "program": "dft", "known_error": "In our tests on 21 metals, its reflectance near 633 nm missed the measured one by 4 percentage points in the median, but by 19 to 28 in copper, TiN and AuAl₂, and in an earlier test by 38 in VN."}, "notes": ["The spectrum is that of independent particles, without local fields or spin–orbit coupling. The free electrons' damping isn't calculated, but taken as 0.1 eV. The transitions between bands are smeared by 0.1 eV, and their lifetimes, which would smooth peaks and dips, are left out.", "A reflectance is a flat surface's at normal incidence, and the colour is that of its mirror reflection in daylight. They and ε are means over polarisations. The film is free-standing and has that mean ε, and the sunlight is AM1.5G. The sphere is far smaller than the wavelength, and a value for a range is a mean over photon energy.", "The lowest plasmon is taken as the first energy at which ε₁ rises through zero with an ε₂ under 2, or under 5 if that zero is sharp. The strongest peak of energy loss can lie far higher. Over 8 eV ε₁ often grazes zero, so the plasmon can be many eV wide, and another zero could have counted. Its energy hasn't been tested against measurement."], "values": {"unscreened_plasma_energy_of_free_electrons_eV": 5.61, "least_unscreened_plasma_energy_over_polarisations_eV": 4.47, "polarisation_of_plasmon_and_onset": "across c", "lowest_plasmon_eV": 11.99, "interband_onset_eV": null, "reflectance_percent": {"450 nm": 62, "550 nm": 69, "633 nm": 75, "650 nm": 76}, "permittivity_at_633_nm": {"ε1": -18, "ε2": 17}, "interband_ε2": {"0.5 eV": 69, "0.75 eV": 72, "1 eV": 68, "1.25 eV": 45, "1.5 eV": 29, "2 eV": 15, "3 eV": 11, "5 eV": 5.0}, "plasmonic_quality_−ε1/ε2_at_633_nm": 1.1, "colour_CIELAB": {"L*": 87, "a*": 1, "b*": 6, "C*": 6}, "sunlight_absorbed_by_an_opaque_piece_percent": 27, "daylight_through_a_10_nm_film_percent": 26, "width_of_hyperbolic_range_eV": 0.0, "absorption_of_a_small_sphere_in_water_um2_per_um3": {"400 to 700 nm": 16, "700 to 1350 nm": 2.7}, "mean_interband_ε2_from_800_to_2500_nm": 57}, "structure": {"cell": {"a": 7.635, "c": 3.009}, "sites": [["Mg", "4g", 0.1435, 0.6435, 0], ["Pt", "4h", 0.3481, 0.8481, 0.5], ["In", "2b", 0, 0, 0.5]], "relaxed_in": "r²SCAN", "starting_structure": "a calculated one from the Open Quantum Materials Database"}, "ground_state": {"method": "r²SCAN", "program": "dft", "energy_above_hull_meV_per_atom": 73, "magnetic_order": "none"}, "notes_on_the_results": {"notes": ["The free electrons' plasma energy is 5.61 eV (6.1 across c and 4.5 along c). The plasmon is given for light polarised across c, where the crystal conducts best. That polarisation's ε₁ first rises through zero at 9.64 eV, but with an ε₂ of 2.2 that is too damped to count as a plasmon. With such a loss a zero counts only if its width is under a fifth of its energy, and this one's width is 7.06 eV. The lowest zero that is sharp, or has little loss, is the plasmon at 11.99 eV.", "For light polarised across c, the ε₂ of the transitions between bands is already over 1 at 0.3 eV, the lowest energy that is looked at, so no onset is given. A clear window, in which it stays under 1 just above the plasmon, is looked for only where the plasmon lies under 5 eV.", "At 633 nm, by axis, ε is −20 + 15i across c and −13 + 21i along c. Depending on the polarisation, it reflects 79% across c and 68% along c, a contrast of 11 points.", "The absorption of a small sphere of it in water has no strong, clear peak between 0.5 and 5 eV, but rises to 106 μm² per μm³ by 5 eV. The sphere's plasmon needs ε₁ near −3.5 and a small ε₂.", "From 0.63 eV to 0.71 eV, ε₁ is negative for one polarisation and positive for another. But to count as hyperbolic it has to be larger in size than ε₂ in both, and no such range is 0.05 eV wide. Within that stretch it comes nearest at 0.68 eV, where ε is −42 + 77i across c and 1.6 + 76i along c."]}, "run_times": {"this_property": ["r²SCAN single point with independent-particle optics (10 atoms, 350 k-points, 175-point k-mesh for the optics, 144 bands, k·p interpolation between the k-points): 87 s on 4 vCPUs (Intel Xeon)."]}}